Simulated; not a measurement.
{"formula": "Fe3S4", "space_group": "P-1", "property": "relaxed structure and formation energy", "method": {"name": "r²SCAN", "program": "dft", "known_error": "On magnetic metals in our tests, it missed measured formation enthalpies by 0.08 eV per atom and volumes by 2% on average. Its competing phases and elements may have used any of our builds. Put on one zero, their energies agreed within 0.13 meV per atom in nine of ten, but about one magnetic run in fifty ended in another state."}, "notes": ["A learned potential took the relaxation's first steps, and DFT finished it. No distortion of lower symmetry was looked for, except any that an order of spins or orbitals brings, so the crystal may be unstable against one.", "The hull is built from a list of measured and predicted phases of these elements, in the same method. Most of those were relaxed by a learned potential and then loosely by DFT, which in a few left the potential's cell as it was.", "In our tests the cohesive energies of 22 transition metals missed by 0.4 eV per atom on average, and a compound carries its elements' errors in proportion.", "The states at the Fermi level are averaged over about 0.1 eV.", "A label such as Fe1 counts that element's sites, in the structure's order.", "Without a U, r²SCAN can turn an insulating sulfide or selenide with moments into a metal, as r²SCAN did GaV₄S₈ in our tests, though most such metals had no gap in HSE06 either.", "r²SCAN can give a metal moments that are too large, or that the real one lacks, and can choose the wrong order."], "values": {"formation_energy_eV_per_atom": -0.431, "energy_above_hull_meV_per_atom": 126, "cohesive_energy_eV_per_atom": 4.12, "band_gap_eV": 0.0, "states_at_fermi_level_per_eV_per_atom": 0.33, "unenhanced_sommerfeld_coefficient_mJ_per_K2_per_mol_of_atoms": 0.77, "density_g_per_cm3": 3.88, "volume_Å3_per_atom": 18.07, "magnetic_order": "ferrimagnetic", "kind_of_order_is_decided_in_this_method": true, "net_moment_μB_per_formula_unit": 3.74, "dimensions_of_bonding": 3, "is_polar": false, "nearest_neighbours_Å": {"Fe–S": 2.23}, "neighbours": {"Fe1": "5 S at 2.27 to 2.41 Å and 4 Fe at 2.62 to 2.93 Å", "Fe2": "5 S at 2.23 to 2.42 Å and 5 Fe at 2.83 to 2.97 Å [FeS₅ square pyramid]", "Fe3": "5 S at 2.31 to 2.39 Å and 3 Fe (1 at 2.62, 1 at 2.71 and 1 at 2.84 Å)", "S1, S2 and S4": "4 Fe at 2.23 to 2.42 Å", "S3": "3 Fe (1 at 2.24, 1 at 2.27 and 1 at 2.31 Å)"}, "lowest_mixture_of_other_formulas": [{"formula": "Fe4S5", "space_group": "P4/n", "share_of_atoms": 0.857, "formation_energy_eV_per_atom": -0.563, "structure_is_from": "Alexandria"}, {"formula": "FeS2", "space_group": "Pnnm", "share_of_atoms": 0.143, "formation_energy_eV_per_atom": -0.518, "structure_is_from": "the Materials Project"}], "energy_above_that_mixture_meV_per_atom": 126}, "measured": ["Measured on Fe3S4 (greigite, Fd-3m): density 4.079 g/cm³ (X-ray).", "Measured on Fe3S4 (greigite, Fd-3m): density 4.049 g/cm³.", "Measured on Fe3S4 (Fd-3m): net moment 0.534 μB/atom (at 5 K, from the saturation magnetisation, on a powder of microcrystals).", "Measured on Fe3S4 (Fd-3m): saturation moment per atom 0.4843 μB (powder, 10 K, magnetometry).", "Measured on Fe3S4 (R-3m): volume 17.13 Å³/atom (diffraction)."], "structure": {"cell": {"a": 6.275, "b": 6.287, "c": 6.451, "alpha": 94.99, "beta": 90.99, "gamma": 93.75}, "sites": [["Fe", "2i", 0.0453, 0.2178, 0.4005], ["Fe", "2i", 0.1102, 0.4441, 0.8154], ["Fe", "2i", 0.2858, 0.5945, 0.4474], ["S", "2i", 0.1189, 0.855, 0.2847], ["S", "2i", 0.2197, 0.3808, 0.1337], ["S", "2i", 0.2691, 0.7679, 0.7763], ["S", "2i", 0.3565, 0.2796, 0.6122]], "relaxed_in": "r²SCAN", "before_relaxation": {"source": "a calculated one from the Open Quantum Materials Database", "space_group": "R-3", "cell": {"a": 8.776, "c": 9.94}, "sites": [["Fe", "18f", 0.0166, 0.1809, 0.3875], ["S", "6c", 0, 0, 0.2244], ["S", "18f", 0.0214, 0.389, 0.2541]]}}, "notes_on_the_results": {"notes": ["The crystal's relaxation began in space group R-3 with 14 atoms in the primitive cell, and didn't keep that symmetry.", "Through its 5 S, each Fe shares edges with 5 Fe, and corners with 4 Fe (Fe–S–Fe 128 to 134°).", "The formation energy is relative to ferromagnetic bcc Fe and orthorhombic S₈.", "Another structure of this formula, one from the Materials Project in space group Fd-3m, lies 114 meV per atom below the crystal. That structure has a formation energy of −0.545 eV per atom and 17.3 Å³ per atom, and is listed with 14 atoms in its primitive cell. On its own mesh of k-points, that structure's gap is zero in r²SCAN (a full calculation may find another magnetic order, and a gap that differs by about 1 eV).", "The FeS₂ in the mixture lies 11 meV per atom below its usual form, which is in space group Pa-3 (COD 7700358)."]}, "run_times": {"relaxation_and_ground_state": ["The learned potential PET-OMat, first guess at the structure, which DFT may not use (14 atoms): 12 s on 4 vCPUs (AMD EPYC).", "r²SCAN single point, 2 runs (14 atoms): 11 s (196 k-points, light settings) and 14 s (54 k-points, spin-polarised) on 4 vCPUs (AMD EPYC).", "r²SCAN single point, 31 runs (spin-polarised): from 7 s (14 atoms, 196 k-points, light settings) to 53 s (28 atoms, 128 k-points, light settings) on 16 vCPUs, summing to 11 min.", "r²SCAN relaxation, 8 runs (spin-polarised): from 20 s (14 atoms, 196 k-points, 6 steps) to 3.0 min (28 atoms, 98 k-points, 11 steps) on 16 vCPUs (AMD EPYC), summing to 8.8 min.", "r²SCAN single point with band energies (14 atoms, 360 k-points, bands at 466 k-points, spin-polarised): 54 s on 16 vCPUs (AMD EPYC).", "Together these used 5.5 vCPU-hours."]}}